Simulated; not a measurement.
{"formula": "SrAs3", "space_group": "C2/m", "property": "Seebeck coefficient against doping and temperature", "of": {"carriers": "electrons"}, "method": {"name": "Boltzmann equation at a constant relaxation time, on r²SCAN's bands with spin–orbit coupling and without rVV10", "program": "The DFT code and BoltzTraP2 26.3.1", "known_error": "In our tests on six undoped semimetals at 300 K, it had the wrong sign in four, and missed the measured coefficients by 9 to 177 μV/K. In later tests with the DFT code on ScAs and WSi₂, whose bands overlap by over 1 eV, it had the right signs, and missed their small coefficients by up to 7 μV/K. Our only test on a doped crystal whose bands overlap by over 0.1 eV in r²SCAN was Cu₃SbSe₄, which is really a semiconductor, and there it missed measured coefficients by up to 340 μV/K."}, "notes": ["BoltzTraP2 interpolated the bands from 691 k-points that symmetry leaves distinct, and misses further points near the edges by about 1 meV.", "Each mass is that of one parabolic band with as many electrons and the same conductivity or Seebeck coefficient. Those are of the electrons alone, and count the undoped crystal's own among them.", "The values without an axis are for grains of all orientations side by side. In so low a symmetry the axes are the conductivity's principal ones, which are found anew at each doping and temperature.", "While one sign of carrier conducts, the coefficient depends on how the relaxation time changes with energy, and not on its length. The second set of values has scattering in proportion to the density of states, which in doped crystals missed measurements by more, nearly always falling short, and sometimes had the wrong sign. Among undoped semimetals it had the measured sign in CoSi, NbP, NbAs, TaAs and ScAs, but on r²SCAN's bands not in Fe₂VAl.", "Doping only moves the Fermi level in the static crystal's bands, which is crude at 10²¹ per cm³. Phonon drag and polarons are left out, and whether the crystal can be so doped or so heated isn't calculated."], "caution": "Some of these results are doubtful; see the notes after them.", "values": {"net_doping_per_cm3": [1e+18, 1e+19, 1e+20, 1e+21], "seebeck_coefficient_microvolt_per_K": {"300 K": [16, 14, -13, -36], "600 K": [6, 4, -24, -68], "900 K": [-8, -10, -34, -92]}, "seebeck_coefficient_with_scattering_by_density_of_states_microvolt_per_K": {"300 K": [7, 4, -15, 11], "600 K": [13, 11, -5, -1], "900 K": [19, 18, 7, -12]}, "seebeck_coefficient_by_axis_microvolt_per_K": {"best conducting": {"300 K": [30, 28, 3, -39], "600 K": [30, 28, 1, -70], "900 K": [22, 20, -4, -90]}, "second": {"300 K": [-12, -15, -35, -35], "600 K": [-30, -33, -58, -73], "900 K": [-44, -47, -76, -106]}, "third": {"300 K": [8, 6, -29, -24], "600 K": [-34, -35, -55, -49], "900 K": [-73, -73, -74, -66]}}, "conductivity_over_relaxation_time_1e18_per_ohm_m_s": {"300 K": [18, 17, 17, 66], "600 K": [21, 21, 22, 66], "900 K": [26, 26, 27, 65]}, "conductivity_over_relaxation_time_by_axis_1e18_per_ohm_m_s": {"best conducting": {"300 K": [33, 32, 29, 97], "600 K": [39, 39, 37, 97], "900 K": [48, 48, 47, 97]}, "second": {"300 K": [14, 14, 16, 72], "600 K": [17, 17, 19, 71], "900 K": [21, 21, 23, 71]}, "third": {"300 K": [6.1, 6.1, 6.4, 29], "600 K": [7.9, 8.0, 8.7, 28], "900 K": [10, 10, 11, 27]}}, "undoped_seebeck_coefficient_microvolt_per_K": {"300 K": 16, "600 K": 7, "900 K": -7}, "undoped_seebeck_coefficient_with_scattering_by_density_of_states_microvolt_per_K": {"300 K": 7, "600 K": 13, "900 K": 19}, "undoped_seebeck_coefficient_by_axis_microvolt_per_K": {"best conducting": {"300 K": 30, "600 K": 30, "900 K": 22}, "second": {"300 K": -12, "600 K": -29, "900 K": -43}, "third": {"300 K": 8, "600 K": -34, "900 K": -73}}, "undoped_conductivity_over_relaxation_time_1e18_per_ohm_m_s": {"300 K": 18, "600 K": 21, "900 K": 26}, "undoped_conductivity_over_relaxation_time_by_axis_1e18_per_ohm_m_s": {"best conducting": {"300 K": 33, "600 K": 39, "900 K": 48}, "second": {"300 K": 14, "600 K": 17, "900 K": 21}, "third": {"300 K": 6.1, "600 K": 7.9, "900 K": 10}}, "undoped_carriers_of_each_sign_per_cm3": {"300 K": 8.4e+19, "600 K": 1.1e+20, "900 K": 1.6e+20}, "fermi_level_above_the_conduction_band_bottom_eV": {"300 K": [0.13, 0.13, 0.17, 0.44], "600 K": [0.13, 0.13, 0.17, 0.43], "900 K": [0.13, 0.13, 0.16, 0.4]}, "conductivity_mass_in_electron_masses": {"300 K": [0.29, 0.29, 0.29, 0.43], "600 K": [0.31, 0.31, 0.32, 0.43], "900 K": [0.34, 0.34, 0.35, 0.44]}, "seebeck_mass_in_electron_masses": {"300 K": [0.56, 0.56, 0.62, 1.2], "600 K": [0.65, 0.65, 0.69, 1.2], "900 K": [0.76, 0.77, 0.8, 1.2]}, "highest_power_factor_over_relaxation_time_1e10_W_per_m_K2_s": {"300 K": 8.4, "600 K": 30, "900 K": 55}, "doping_at_that_power_factor_per_cm3": {"300 K": 1e+21, "600 K": 1e+21, "900 K": 1e+21}, "seebeck_coefficient_at_that_power_factor_microvolt_per_K": {"300 K": -36, "600 K": -68, "900 K": -92}, "overlap_of_these_bands_eV": 0.23}, "structure": {"cell": {"a": 9.61, "b": 7.674, "c": 5.88, "beta": 112.77}, "sites": [["Sr", "4i", 0.1634, 0, 0.3344], ["As", "4i", 0.4962, 0, 0.7873], ["As", "8j", 0.1387, 0.2324, 0.8059]], "relaxed_in": "r²SCAN+rVV10", "starting_structure": "a calculated one from the Materials Project"}, "ground_state": {"method": "r²SCAN+rVV10", "program": "dft", "energy_above_hull_meV_per_atom": 0, "magnetic_order": "none"}, "notes_on_the_results": {"notes": ["The undoped crystal's own electrons and holes change the coefficient by 10 μV/K or more up to 10²⁰ per cm³ at 300 K, up to 10²⁰ at 600 K and up to 10²⁰ at 900 K, and the second set's often at heavier doping and lower temperature too. Those values, of which some even have their sign reversed, hang on the overlap, and on giving electrons and holes the same relaxation time. r²SCAN can close a real gap.", "The bands have an overlap of 0.23 eV, against an overlap of 0.24 eV without spin–orbit coupling. A narrow gap or an overlap can change much with the method, and these results with it.", "Within 0.3 eV of their bottom, the conduction bands have minima at the zone-boundary point k = (1, 0, 0) (one valley) and at a point near k = (0.19, 0, 0.43) (2 valleys, 0.13 eV higher). Here k is in the reciprocal axes of the conventional cell. Valleys with a barrier of under 15 meV between them count as one.", "If the real crystal has a gap, even HSE06 may leave it too narrow or closed, since the structure was relaxed without one, which can move the bonds that set it.", "The undoped values hang on the overlap, and the coefficient above all on the assumption that electrons and holes have the same relaxation time. At 900 K the two sets disagree even in its sign, so the bands alone don't settle it.", "The highest power factor is sought among the dopings of 10¹⁷ to 10²¹ per cm³ that give the coefficient the carriers' own sign, and leave the Fermi level within 0.5 eV of the overlap. At 300, 600 and 900 K it is still rising at one of those limits. At 300, 600 and 900 K its coefficient is under 100 μV/K in size, so the carriers' own conduction of heat would leave a poor thermoelectric."]}, "run_times": {"this_property": ["r²SCAN single point (8 atoms, 48 k-points): 7 s on 4 vCPUs (AMD EPYC).", "r²SCAN single point (8 atoms, 500 k-points): 12 s on 16 vCPUs (AMD EPYC).", "r²SCAN single point with band energies (8 atoms, 245 k-points, bands at 310 k-points): 18 s on 16 vCPUs (AMD EPYC).", "r²SCAN single point with band energies, 2 runs (8 atoms, 245 k-points): 17 s (bands at 10 k-points) and 18 s (bands at 24 k-points) on 4 vCPUs (AMD EPYC).", "r²SCAN+SOC single point with band energies, 4 runs (8 atoms, 288 k-points): from 31 s (bands at 60 k-points) to 62 s (bands at 261 k-points) on 16 vCPUs (AMD EPYC), summing to 3.2 min.", "BoltzTraP2, band interpolation and Boltzmann transport (8 atoms, 6 bands, 691 irreducible k-points): 29 s on 4 vCPUs (Intel Xeon).", "BoltzTraP2, band interpolation and search for valleys (8 atoms, 6 bands, 691 irreducible k-points): 25 s on 4 vCPUs (Intel Xeon).", "Together these used 66 vCPU-minutes."]}}